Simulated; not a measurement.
{"formula": "Nd3Si2S8Br", "space_group": "C2/c", "property": "a calculation that gave no result", "of": {"calculation": "a search for hops corrected by DFT", "settings": {"ion": "Nd", "by": "vacancy", "directions": 1}}, "method": {"name": "a search for hops corrected by DFT, for the crystal as relaxed in r²SCAN", "program": "UPET 0.3.1, and our DFT code"}, "notes": ["The remaining notes are on the crystal's structure and ground state.", "Nd is calculated as trivalent, with its 4f electrons held in the core, so their moment and levels are left out. Its PAW file is pslibrary's, regenerated with an added f projector that was set by agreement with VASP.", "The gap in r²SCAN is usually too narrow, but the 4f levels that are left out, above all Pr's and Tb's, can really lie inside a wide gap, and make the real one narrower still."], "structure": {"cell": {"a": 15.751, "b": 7.724, "c": 10.954, "beta": 97.38}, "sites": [["Nd", "4e", 0, 0.1098, 0.25], ["Nd", "8f", 0.1959, 0.3782, 0.6844], ["Si", "8f", 0.1599, 0.0343, 0.0299], ["S", "8f", 0.0666, 0.1566, 0.5485], ["S", "8f", 0.1454, 0.2485, 0.1446], ["S", "8f", 0.1483, 0.0944, 0.8403], ["S", "8f", 0.2165, 0.4289, 0.4151], ["Br", "4e", 0, 0.5053, 0.25]], "relaxed_in": "r²SCAN", "starting_structure": "a measured one from the Crystallography Open Database"}, "ground_state": {"method": "r²SCAN", "program": "our DFT code", "energy_above_hull_meV_per_atom": 0, "magnetic_order_without_4f_moments": "none"}, "notes_on_the_results": {"notes": ["No barrier is given for Nd by vacancies, since DFT didn't settle the vacancy in 10 steps from the learned potential's structure. The search ran in the learned potential PET-OMat, in a supercell of 84 atoms that repeats every 11.0 Å, with the crystal's lattice held. The vacancy is made by removing Nd³⁺, against a uniform background charge. A real vacancy may take a lower charge than that. As the potential relaxes it in this supercell, without DFT, the vacancy is lowest at Nd2. It is 0.28 eV higher at Nd1 (2 atoms of Br and S have moved up to 1.9 Å). In r²SCAN, Nd2 is the lowest, and Nd1 is 0.72 eV higher. As DFT relaxed Nd2, an atom moved 0.8 Å, so its energy may be another form's. As DFT relaxed Nd1, an atom moved 1.7 Å, so its energy may be another form's. Energies are counted from the vacancy's lowest form, and the potential's values, in the same supercell, are in brackets. Those values and all of the potential's other figures below come from structures that the potential relaxed and DFT didn't. The vacancy's hops calculated in r²SCAN are one from Nd2 to Nd2, of 7.18 Å, with its saddle at 1.43 eV (1.88); one from Nd2 to Nd1, of 5.72 Å, at 2.23 eV (2.00). DFT's steps broke off before they had settled the form that is 0.72 eV higher and the saddle at 1.43 eV, so each of those energies is only the last step's, and is no result. The potential's own energies, on structures that it relaxed and DFT didn't, give 2.00 eV in this supercell. DFT has no energy for the saddle that limits the path, so none of its figures counts as a value. In the supercell the potential has 2.00 eV for the saddle that limits its own easiest path, and on the same structures, with no atom moved, a second potential, MACE-MPA-0, has 2.06 eV."]}, "run_times": {"this_calculation": ["The learned potential PET-OMat, relaxations and nudged elastic bands for a vacancy's hops, then single points of the smaller cell in MACE-MPA-0 (83 atoms, at least 8 paths, minima and saddles relaxed again with 251 atoms): 60 min on 16 vCPUs (AMD EPYC).", "The learned potential PET-OMat, finite-difference Hessian to precondition DFT's steps, 4 runs (83 atoms): 58 to 60 s each on 4 vCPUs (AMD EPYC), summing to 3.9 min.", "Our DFT code, r²SCAN single point, 39 runs (83 atoms, 1 k-point, charged cell): 28 to 59 s each on 4 vCPUs (AMD EPYC), summing to 22 min.", "Together these used 18 vCPU-hours."]}}